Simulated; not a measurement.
{"formula": "Ni3OF5", "space_group": "Amm2", "property": "relaxed structure and formation energy", "method": {"name": "r²SCAN+U (U = 2.4 eV on Ni)", "program": "dft", "known_error": "On oxides and halides with a U in our tests, it missed measured formation enthalpies by 0.03 eV per atom and volumes by 1% on average. Its competing phases and elements may have used any of our builds. Put on one zero, their energies agreed within 0.13 meV per atom in nine of ten, but about one magnetic run in fifty ended in another state."}, "notes": ["A learned potential took the relaxation's first steps, and DFT finished it. No distortion of lower symmetry was looked for, except any that an order of spins or orbitals brings, so the crystal may be unstable against one.", "The hull is built from a list of measured and predicted phases of these elements, in the same method. Most of those were relaxed by a learned potential and then loosely by DFT, which in a few left the potential's cell as it was.", "The energies of the metals with a U, and of O₂, F₂ and Cl₂, each have a shift that is fitted to measured formation enthalpies.", "In our tests on fluorides of Cr and Co, the method favoured the metal's higher valence by about 0.2 eV per metal atom, which bears on the energy above the hull.", "A label such as Ni1 counts that element's sites, in the structure's order.", "The formation energy is relative to Ni's fitted energy, O₂'s fitted energy and F₂'s fitted energy.", "The relaxed crystal is itself among the listed phases, one from the Materials Project.", "Its gap is called direct or indirect in the zone of the magnetic cell, which is twice as large as the crystal's primitive cell and folds its bands.", "In our tests on five chlorides and bromides, the gap in r²SCAN with a U was up to 1.5 eV too narrow. We have tested no fluoride, whose gap may be several eV too narrow.", "r²SCAN+U can choose the wrong magnetic order, or give one to a crystal that really has none."], "values": {"formation_energy_eV_per_atom": -1.995, "energy_above_hull_meV_per_atom": 68, "band_gap_eV": 1.12, "gap_is_direct": true, "least_direct_gap_eV": 1.12, "density_g_per_cm3": 4.81, "volume_Å3_per_atom": 11.02, "magnetic_order": "antiferromagnetic", "kind_of_order_is_decided_in_this_method": true, "net_moment_μB_per_formula_unit": 0.0, "dimensions_of_bonding": 3, "is_polar": true, "nearest_neighbours_Å": {"Ni–O": 1.91, "Ni–F": 1.98}, "neighbours": {"Ni1": "6 F (1 at 1.98, 1 at 1.99 and 4 at 2.01 Å) [NiF₆ octahedron, angles 82 to 98°]", "Ni2": "2 O at 1.95 Å and 4 F (2 at 2.01 and 2 at 2.05 Å) [NiO₂F₄ octahedron, angles 81 to 103°]", "Ni3 and Ni4": "1 O at 1.91 to 1.92 Å and 5 F at 2.01 to 2.03 Å [NiOF₅ octahedron, angles 78 to 102°]", "O": "3 Ni (1 at 1.91, 1 at 1.92 and 1 at 1.95 Å)", "F1, F2, F4 and F5": "3 Ni at 1.98 to 2.02 Å", "F3": "3 Ni (1 at 2.01, 1 at 2.03 and 1 at 2.05 Å)"}, "shortest_distances_of_other_pairs_Å": {"Ni–Ni": 3.01}, "lowest_mixture_of_other_formulas": [{"formula": "NiF2", "space_group": "P4_2/mnm", "share_of_atoms": 0.833, "formation_energy_eV_per_atom": -2.309, "structure_is_from": "the Materials Project"}, {"formula": "Ni7O8", "space_group": "Fm-3m", "share_of_atoms": 0.119, "formation_energy_eV_per_atom": -1.166, "structure_is_from": "our own calculations"}, {"formula": "O2", "share_of_atoms": 0.048}], "energy_above_that_mixture_meV_per_atom": 68}, "structure": {"cell": {"a": 9.164, "b": 6.65, "c": 6.508}, "sites": [["Ni", "2a", 0, 0, 0], ["Ni", "2b", 0.5, 0, 0.4969], ["Ni", "4c", 0.1712, 0, 0.4986], ["Ni", "4c", 0.3332, 0, 0.0178], ["O", "4c", 0.3336, 0, 0.3112], ["F", "2a", 0, 0, 0.3046], ["F", "2a", 0, 0, 0.6944], ["F", "4c", 0.3348, 0, 0.7095], ["F", "4e", 0.5, 0.1978, 0.0085], ["F", "8f", 0.1664, 0.1976, 0.0039]], "relaxed_in": "r²SCAN+U (U = 2.4 eV on Ni)", "before_relaxation": {"source": "a calculated one from the Alexandria database", "space_group": "Amm2", "cell": {"a": 9.283, "b": 6.71, "c": 6.585}, "sites": [["Ni", "2a", 0, 0, 0], ["Ni", "2b", 0.5, 0, 0.4982], ["Ni", "4c", 0.1704, 0, 0.4991], ["Ni", "4c", 0.3331, 0, 0.0162], ["O", "4c", 0.3335, 0, 0.3111], ["F", "2a", 0, 0, 0.3049], ["F", "2a", 0, 0, 0.6947], ["F", "4c", 0.3347, 0, 0.7082], ["F", "4e", 0.5, 0.197, 0.0084], ["F", "8f", 0.1666, 0.1968, 0.0036]]}}, "notes_on_the_results": {"notes": ["Through its 6 F, Ni1 shares edges with 2 Ni, and corners with 8 Ni (Ni–F–Ni 129 to 132°). Through its 2 O and 4 F, Ni2 shares edges with 2 Ni, and corners with 8 Ni (Ni–O/F–Ni 129 to 133°). Through their 1 O and 5 F, Ni3 and Ni4 each share edges with 2 Ni, and corners with 8 Ni (Ni–O/F–Ni 129 to 133°).", "Another structure of this formula, one from the Materials Project in space group Cm, lies 1 meV per atom above the crystal, which counts as a tie, and has nearly the same volume.", "Occupations of the d shells' natural orbitals, out of 1 for each spin, with U = 2.4 eV on Ni: Ni1, majority 1.00 × 5 and minority 1.00 × 3, 0.10 × 2; Ni2, majority 1.00 × 5 and minority 1.00, 0.95, 0.94, 0.16, 0.13; Ni3, majority 1.00 × 5 and minority 1.00 × 2, 0.93, 0.15, 0.10; Ni4, majority 1.00 × 4, 0.99 and minority 1.00 × 2, 0.92, 0.15, 0.10."]}, "run_times": {"relaxation_and_ground_state": ["The learned potential PET-OMat, first guess at the structure, which DFT may not use (18 atoms): 10 s on 4 vCPUs (Intel Xeon).", "r²SCAN+U single point, 31 runs: from 12 s (18 atoms, 48 k-points, spin-polarised, light settings) to 51 s (36 atoms, 24 k-points, spin-polarised, light settings) on 4 vCPUs, summing to 16 min.", "r²SCAN+U single point, 11 runs (spin-polarised): from 8 s (36 atoms, 32 k-points, light settings) to 57 s (36 atoms, 96 k-points) on 16 vCPUs, summing to 3.8 min.", "r²SCAN+U relaxation, 3 runs (spin-polarised): from 13 s (18 atoms, 48 k-points, 5 steps) to 50 s (36 atoms, 96 k-points, 4 steps) on 16 vCPUs, summing to 78 s.", "r²SCAN+U single point with band energies, 2 runs (36 atoms, 96 k-points, spin-polarised): 27 s (bands at 4 k-points) and 88 s (bands at 67 k-points) on 16 vCPUs.", "Together these used 3.0 vCPU-hours."]}}